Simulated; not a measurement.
{"kind": "the pinning of a ferroelectric domain wall by a point defect", "material": "HfO₂", "phase": "the polar orthorhombic phase (Pca2₁), with its long axis a, its polar and spacer layers of oxygen stacked along b, and its polar axis c. Its non-polar parent is taken as the cubic fluorite", "condition": "on its own relaxed lattice", "wall": "180° wall on (010), with the tetragonal pattern reversed and the polar layers in register, which is locally Pbca", "domains": "B is A under the operation (a,b,−c) about a cation's site of the cubic fluorite. The tetragonal pattern is the oxygen columns' alternating shift along a.", "route": "As the wall moves, the threefold oxygens pass through the cations' plane, into the next tetrahedron along c. A layer that is half switched shears towards the monoclinic phase, and isn't counted as a form of this wall.", "defect": "Ta in place of Hf paired with N in place of O, neutral", "site": "at (0, 0, 0) and (0.25, −0.25, −0.25) of the non-polar parent's cell. The oxygen's site has 3 cation neighbours in A and 3 in B", "method": "Plane-wave PAW DFT at 0 K, with no applied field and no zero-point energy, in our DFT code, whose builds are named with the runs below. The main method is r²SCAN+rVV10, on whose forces the structures were relaxed. The periodic cell has 168 sites and two walls, and is 35 Å long. Its vectors are held at the clean cell's, midway through a step. The defect repeats every 7.3 Å along the wall, one to 53 Å², and every energy is for that area. One wall was put at 4 places, 5.0 Å apart. At each, the defect began on its own site, wherever the switching had carried that, and its diffusion wasn't searched. Deep in a domain the defect lies 11.9 Å or more from either wall. Each time DFT relaxed it, the learned potential PET-MAD then relaxed 11 shaken copies, and DFT tried the lowest other forms that it found, and those from the wall's other places, if any. PET-MAD also relaxed up to 14 starts each time with one nearby oxygen moved by about 1 Å. DFT tried up to three low forms from those, and any like forms from the other places, short of a hop, which lowered none of the structures. Switching carries one part of the defect along, and a wall that leaves it behind wasn't calculated. A wall's stated distance leaves out any slide or lean of under a fifth of a step. At its lowest place, the host's moves and any empty site count from a clean cell whose wall lies only about there, which can shift them by 0.1 Å or more. A climbing elastic band joins each place to the next. It began on the clean wall's path, and on another too where PET-MAD found a lower one from other orders of the moving rows. The values in r²SCAN, PBEsol, LDA and HSE06 are single points on the main method's structures, stretched to each one's own lattice, which tend to agree better than separate relaxations would. Our DFT code's energies are on a shifted 2×2×1 k-mesh, at a cutoff of 540 eV (510 in HSE06). Its search for lower electronic states was on for each of those points, which were closed shells, without spin.", "numerical_checks": "For 55 cases in AlN, GaN and ZnO, a cell of 1.5 or 2 times the area, with longer columns, changed 54 bindings by 0.012 eV on average (7% of their mean size, and 0.15 eV at most, though some under 0.04 eV rose by half or more), and one by 0.22 eV, or 46% (GaN's N vacancy with a charge of +3, which took another form in the wider cell). But the barrier through the defect, less the clean wall's, fell in 46 of the 47 that have one, on average by about 100% of its mean size, and in nine enough to change its sign. For three defects in PbTiO₃, at 2.25 times the area, those two changes were 27% and 87%. For six at HfO₂'s Pbca wall, at twice the area, they were 7% and 104%, and for a charged vacancy the second changed sign. At another of HfO₂'s (010) walls three bindings fell by 8 to 38%, most for a charged vacancy that had held the wall partway through a step. So barriers, and such bindings, hold only for the cell that is named. Other walls of fluorites, and the niobates, hadn't been compared so. In 16 cases VASP's bindings on the same structures differed by 4% on average. Three times as many shaken copies changed none of 15 defects in AlN, HfO₂ and PbTiO₃ by over 1 meV, but shakes can miss a lower form altogether. Only fluorites can have had such starts, and the method says if they did. ", "series": ["The 180° wall on (010), with the tetragonal pattern reversed and the polar layers in register, which is locally Pbca, moving so that the threefold oxygens pass through the cations' plane, into the next tetrahedron along c, in HfO₂, on its own relaxed lattice, with a defect at (0, 0, 0) and (0.25, −0.25, −0.25) of the non-polar parent's cell, in a supercell of 168 sites, changing the defect", "The 180° wall on (010), with the tetragonal pattern reversed and the polar layers in register, which is locally Pbca, moving so that the threefold oxygens pass through the cations' plane, into the next tetrahedron along c, with Ta in place of a cation paired with N in place of O, neutral, at (0, 0, 0) and (0.25, −0.25, −0.25) of the non-polar parent's cell, in a supercell of 168 sites, changing the crystal"], "lab_check": "No measured wall energy, barrier or binding energy was found for HfO₂ or ZrO₂, so these values are unchecked. Of the first twelve 180° walls calculated in Hf₀.₅Zr₀.₅O₂, the main method's lowest is the one that is locally Pbca, which is the one that has been imaged (PMC8814215). That is a weak test, since earlier calculations agree. A preprint's line scans find more La at two of HfO₂'s walls than in the domains (arXiv:2603.15041), and our mark, set beforehand, was that La paired with a vacancy binds by over 0.05 eV at more than half of the walls. It does so at four of the six that were calculated, one of them by only 0.07 eV, and the other two give no binding, since the vacancy hops. That too is weak, as it tests only a sign, and our rule for telling a hop was settled after those runs.", "frame": "The wall lies in the xy plane, with the domain A above it and B below, and a step moves it upwards, so that B grows. From the non-polar parent, A's cations are shifted against its anions towards +x, and B's towards −x, and at a 90° wall both towards +z as well. A row is a line of atoms along x.", "meanings": "The binding energy is how far the lowest of the wall's places lies below the defect deep in the domain that it prefers. It's about zero or negative for a defect that repels the wall. It's counted from the named site, and another may be far lower even in a domain. The highest climb is the largest rise from any place to a later one as the wall passes, where steps beyond those calculated are taken to have the clean barrier.", "binding_energy_eV": {"r²SCAN+rVV10": -0.004, "r²SCAN": -0.005, "PBEsol": -0.004, "LDA": -0.003, "HSE06": -0.005}, "energy_deep_in_B_less_that_deep_in_A_eV": {"r²SCAN+rVV10": 0.426, "r²SCAN": 0.435, "PBEsol": 0.392, "LDA": 0.385, "HSE06": 0.451}, "clean_wall's_barrier_eV": {"r²SCAN+rVV10": 0.826, "r²SCAN": 0.856, "PBEsol": 0.806, "LDA": 0.84, "HSE06": 0.93}, "barrier_of_the_step_through_the_defect_upwards_and_downwards_eV": {"r²SCAN+rVV10": [1.224, 0.862], "r²SCAN": [1.276, 0.902], "PBEsol": [1.15, 0.819], "LDA": [1.153, 0.832], "HSE06": [1.358, 0.966]}, "highest_climb_to_pass_the_defect_upwards_and_downwards_eV": {"r²SCAN+rVV10": [1.26, 0.862], "r²SCAN": [1.316, 0.902], "PBEsol": [1.198, 0.819], "LDA": [1.225, 0.848], "HSE06": [1.399, 0.966]}, "agreement": "Every method puts the defect's binding energy to the wall within 0.02 of zero. The methods agree on the sign of the barrier of the step through the defect, as the mean of its two directions, less the clean wall's, and span 34% of the largest value. The methods agree on the sign of the highest climb to pass the defect, in the harder direction, less the clean wall's barrier, and span 18% of the largest value.", "as_the_wall_passes": {"states": ["defect deep in A", "wall 8.1 Å below the pair's middle", "top of band 1", "wall 3.1 Å below the pair's middle", "top of band 2", "wall 1.9 Å above the pair's middle", "top of band 3", "wall 6.9 Å above the pair's middle", "defect deep in B"], "energies_eV": {"r²SCAN+rVV10": [0.0, 0.004, 0.873, 0.036, 1.26, 0.399, 1.238, 0.425, 0.426], "r²SCAN": [0.0, 0.005, 0.907, 0.04, 1.316, 0.414, 1.282, 0.435, 0.435], "PBEsol": [0.0, 0.004, 0.849, 0.033, 1.184, 0.365, 1.181, 0.391, 0.392], "LDA": [0.0, 0.003, 0.877, 0.03, 1.182, 0.35, 1.201, 0.384, 0.385], "HSE06": [0.0, 0.005, 0.985, 0.042, 1.399, 0.433, 1.371, 0.451, 0.451]}}, "in_r²SCAN+rVV10": {"clean_wall_energy_mJ_per_m2": -39, "single_domain": {"lattice_Å": {"a": 5.231, "b": 5.018, "c": 5.043}, "change_of_polarisation_as_the_wall_passes_by_Berry_phases_µC_per_cm2": 136.1}, "deep_in_A": {"Ta in place of Hf": {"distances_to_the_nearest_counter_ions_Å": [1.91, 1.94, 2.06, 2.08, 2.16, 2.22, 2.39, 3.25], "Bader_charge": 2.92}, "N in place of O": {"distances_to_the_nearest_counter_ions_Å": [1.91, 2.06, 2.16, 3.21], "Bader_charge": -1.61}, "from_the_first_part_to_the_second_Å": [-1.64, 0.45, -0.87], "furthest_move_of_a_host_atom": "O, by 0.09 Å"}, "deep_in_B": {"Ta in place of Hf": {"distances_to_the_nearest_counter_ions_Å": [1.92, 2.04, 2.04, 2.05, 2.07, 2.16, 2.19, 3.29], "Bader_charge": 3.04}, "N in place of O": {"distances_to_the_nearest_counter_ions_Å": [1.99, 2.06, 2.07, 3.18], "Bader_charge": -1.7}, "from_the_first_part_to_the_second_Å": [-3.2, 0.53, -0.99], "furthest_move_of_a_host_atom": "O, by 0.11 Å"}, "at_the_lowest_of_the_wall's_places": {"Ta in place of Hf": {"distances_to_the_nearest_counter_ions_Å": [1.91, 1.94, 2.06, 2.08, 2.16, 2.22, 2.39, 3.26], "Bader_charge": 2.92}, "N in place of O": {"distances_to_the_nearest_counter_ions_Å": [1.91, 2.06, 2.16, 3.21], "Bader_charge": -1.61}, "from_the_first_part_to_the_second_Å": [-1.64, 0.44, -0.87], "furthest_move_of_a_host_atom": "O, by 0.09 Å"}}, "from_the_last_filled_level_to_the_first_empty_one_on_the_k-mesh_deep_in_A_deep_in_B_and_at_the_lowest_place_eV": {"r²SCAN+rVV10": [3.72, 3.3, 3.72], "HSE06": [4.67, 4.2, 4.67], "with_the_walls_and_no_defect": {"r²SCAN+rVV10": 5.1, "HSE06": 6.25}}, "structure_in_r²SCAN+rVV10": {"about": "The atoms within 3.9 Å of the first-named part of the defect at the lowest of the wall's places, in Å from it.", "atoms": ["Ta 0.000 0.000 0.000", "N -1.642 0.443 -0.869", "O 0.775 -0.921 -1.521", "O 0.808 1.677 -0.879", "O -1.101 -1.433 1.037", "O 1.320 0.964 1.409", "O -1.146 1.162 1.499", "O 1.372 -1.630 1.075", "O -1.758 -2.204 -1.630", "Hf -2.416 2.210 0.100", "Hf -2.398 -0.397 2.427", "Hf 2.639 2.200 0.096", "O 3.332 0.448 -0.889", "Hf 0.116 2.565 2.430", "Hf -2.429 -0.407 -2.572", "Hf 2.607 -0.407 2.405", "Hf 0.122 -2.671 2.420", "O 0.799 -0.922 3.419", "Hf 0.074 2.544 -2.595", "Hf 2.630 -0.402 -2.585", "O 0.783 -3.534 -0.885", "Hf 0.078 -2.706 -2.585", "Hf -2.405 -3.031 0.096", "O -1.746 3.082 -1.615", "O 1.339 0.978 -3.529"]}, "run_times": ["r²SCAN+rVV10 relaxation of the unit cell in our DFT code, with starts or steps proposed by the learned potential PET-MAD, and its Berry phases (12 atoms): 73 s on 8 vCPUs (AMD EPYC).", "r²SCAN+rVV10 relaxations and elastic bands of a clean wall in our DFT code, with starts or steps proposed by the learned potential PET-MAD (84 atoms): 2,595 s on 8 vCPUs (AMD EPYC).", "r²SCAN+rVV10 single points in our DFT code, with a search for lower electronic states, 2 runs (84 to 168 atoms): 558 to 1,245 s each on 8 vCPUs (AMD EPYC).", "r²SCAN+rVV10 relaxations and elastic bands of the clean wall in the defect's cell, in our DFT code, with starts or steps proposed by the learned potential PET-MAD (168 atoms): 2,444 s on 16 vCPUs (AMD EPYC).", "r²SCAN+rVV10 relaxations of the defect with the wall at one place, in our DFT code, with starts or steps proposed by the learned potential PET-MAD, 6 runs (168 atoms): 224 to 423 s each on 16 vCPUs (AMD EPYC, Intel Xeon).", "r²SCAN+rVV10 relaxations in our DFT code, where the defect's forms at the wall's places differed, from each other's: 18 s on 16 vCPUs (Intel Xeon).", "a search by the learned potential PET-MAD for forms of the defect with one anion moved far, and r²SCAN+rVV10 relaxations in our DFT code of any low ones, 6 runs: 118 to 244 s each on 16 vCPUs (AMD EPYC, Intel Xeon).", "r²SCAN+rVV10 elastic bands of one step of the wall, in our DFT code, with starts or steps proposed by the learned potential PET-MAD, 3 runs (168 atoms): 1,896 to 4,361 s each on 16 vCPUs (Intel Xeon).", "r²SCAN relaxation of the unit cell in our DFT code, with starts or steps proposed by the learned potential PET-MAD, and its Berry phases (12 atoms): 61 s on 8 vCPUs (AMD EPYC).", "r²SCAN single points in our DFT code, with a search for lower electronic states (168 atoms): 1,211 s on 8 vCPUs (AMD EPYC).", "PBEsol relaxation of the unit cell in our DFT code, with starts or steps proposed by the learned potential PET-MAD, and its Berry phases (12 atoms): 63 s on 8 vCPUs (AMD EPYC).", "PBEsol single points in our DFT code, with a search for lower electronic states (168 atoms): 417 s on 8 vCPUs (AMD EPYC).", "LDA relaxation of the unit cell in our DFT code, with starts or steps proposed by the learned potential PET-MAD, and its Berry phases (12 atoms): 55 s on 8 vCPUs (AMD EPYC).", "LDA single points in our DFT code, with a search for lower electronic states (168 atoms): 275 s on 8 vCPUs (AMD EPYC).", "HSE06 relaxation of the unit cell in our DFT code, with starts or steps proposed by the learned potential PET-MAD (12 atoms): 63 s on 8 vCPUs (AMD EPYC).", "HSE06 single points in our DFT code, with a search for lower electronic states (168 atoms): 107 s on one H200.", "r²SCAN+rVV10 single points in our DFT code, with a search for lower electronic states (168 atoms): 1,454 s on 16 vCPUs (AMD EPYC).", "r²SCAN single points in our DFT code, with a search for lower electronic states (168 atoms): 2,365 s on 16 vCPUs (Intel Xeon).", "PBEsol single points in our DFT code, with a search for lower electronic states (168 atoms): 343 s on 16 vCPUs (AMD EPYC).", "LDA single points in our DFT code, with a search for lower electronic states (168 atoms): 380 s on 16 vCPUs (AMD EPYC).", "HSE06 single points in our DFT code, with a search for lower electronic states (168 atoms): 14,114 s on 16 vCPUs (Intel Xeon)."]}